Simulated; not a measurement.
{"formula": "C10H12Cl4MnN2", "space_group": "P-1", "property": "effective masses", "method": {"name": "r²SCAN+rVV10 without spin–orbit coupling or phonons, as the bare bands' conductivity masses, averaged over each edge's carriers at 300 K", "program": "The DFT code and BoltzTraP2 26.3.1"}, "notes": ["A carrier's mass is the harmonic mean over directions.", "The distance to the next band is the least at one k-point, among the states within 0.1 eV of the edge.", "A density-of-states mass is that of one band with both spins which would hold as many carriers.", "The moments are held in their order, which a real crystal may have lost at 300 K. Another order, even of nearly the same energy, can halve or double a heavy mass.", "Values are capped at 50 mₑ. A heavier mass is only rough, and the interpolation's noise can make it far too light.", "The remaining notes are on the crystal's structure and ground state.", "Without a U, the gap in r²SCAN+rVV10 of a compound with moments on an open d shell can be several times too narrow.", "r²SCAN+rVV10 can choose the wrong magnetic order, or give one to a crystal that really has none."], "caution": "Some of these results are doubtful; see the notes after them.", "values": {"electron_mass_mₑ": 16, "electron_masses_by_direction_mₑ": {"at 13° from a": 7.5, "at 13° from the normal to the ac plane": 20, "normal to the ab plane": "over 50"}, "electron_density_of_states_mass_mₑ": 8.4, "effective_density_of_conduction_states_at_300_K_per_cm3": 6.1e+20, "conduction_bottom_at": "Γ", "distance_to_the_next_conduction_band_of_its_spin_eV": 0.01, "distance_to_the_conduction_bottom_of_the_other_spin_eV": 0.0, "hole_mass_mₑ": 47, "hole_masses_by_direction_mₑ": {"at 17° from [1−1−1]": 22, "at 26° from the normal to the ac plane": "over 50", "at 14° from a": "over 50"}, "hole_density_of_states_mass_mₑ": 8.7, "effective_density_of_valence_states_at_300_K_per_cm3": 6.4e+20, "valence_top_at": "Γ", "distance_to_the_next_valence_band_of_its_spin_eV": 0.02, "distance_to_the_valence_top_of_the_other_spin_eV": 1.41}, "structure": {"cell": {"a": 7.549, "b": 7.941, "c": 12.203, "alpha": 89.22, "beta": 83.46, "gamma": 80.4}, "sites": [["N", "2i", 0.2055, 0.3346, 0.4153], ["N", "2i", 0.2482, 0.7384, 0.9248], ["H", "2i", 0.0254, 0.5807, 0.6593], ["H", "2i", 0.072, 0.8956, 0.3716], ["H", "2i", 0.0935, 0.5484, 0.9216], ["H", "2i", 0.1247, 0.9488, 0.1861], ["H", "2i", 0.1626, 0.2524, 0.1504], ["H", "2i", 0.1627, 0.1456, 0.8504], ["H", "2i", 0.2175, 0.7308, 0.5216], ["H", "2i", 0.263, 0.0935, 0.6368], ["H", "2i", 0.2818, 0.3965, 0.3581], ["H", "2i", 0.3483, 0.6551, 0.9567], ["H", "2i", 0.4036, 0.929, 0.9236], ["H", "2i", 0.4327, 0.2504, 0.4924], ["Mn", "2i", 0.4459, 0.6752, 0.2204], ["C", "2i", 0.0088, 0.1696, 0.5682], ["C", "2i", 0.0174, 0.0385, 0.1555], ["C", "2i", 0.04, 0.2069, 0.1358], ["C", "2i", 0.0279, 0.3436, 0.4076], ["C", "2i", 0.0743, 0.7393, 0.5157], ["C", "2i", 0.0971, 0.6818, 0.9048], ["C", "2i", 0.1421, 0.015, 0.8644], ["C", "2i", 0.1926, 0.1629, 0.5733], ["C", "2i", 0.2756, 0.8991, 0.9052], ["C", "2i", 0.2898, 0.2477, 0.4947], ["Cl", "2i", 0.1614, 0.602, 0.2001], ["Cl", "2i", 0.391, 0.3196, 0.9552], ["Cl", "2i", 0.4069, 0.9463, 0.3014], ["Cl", "2i", 0.4151, 0.5424, 0.6708]], "relaxed_in": "r²SCAN+rVV10", "starting_structure": "a measured one from the Crystallography Open Database"}, "ground_state": {"method": "r²SCAN+rVV10", "program": "dft", "energy_above_hull_meV_per_atom": 176, "magnetic_order": "ferromagnetic", "kind_of_order_is_decided_in_this_method": false}, "notes_on_the_results": {"notes": ["Electrons, whose edge lies at Γ: 7.46 mₑ at 13° from a, 20.0 at 13° from the normal to the ac plane and 410 normal to the ab plane, with a harmonic mean of 16.1. Their density-of-states mass, that of one band with both spins which would hold as many carriers as all their valleys do, is 8.40 mₑ. At the edge's own wavevector, the next band of its spin lies 0.12 eV higher. Among the states within 0.1 eV of the edge, that vertical distance falls to about 0.01 eV. The other spin's edge lies at about the same level.", "Holes, whose edge lies at Γ: 21.7 mₑ at 17° from [1−1−1], 89 at 26° from the normal to the ac plane and 150 at 14° from a, with a harmonic mean of 46.9. Their density-of-states mass, that of one band with both spins which would hold as many carriers as all their valleys do, is 8.70 mₑ. At the edge's own wavevector, the next band of its spin lies 0.08 eV lower. Among the states within 0.1 eV of the edge, that vertical distance falls to about 0.02 eV. The other spin's edge lies about 1.41 eV lower.", "The remaining notes are on the crystal's structure and ground state.", "Its volume ends 5% smaller than in the measured structure from which it began. The calculation leaves out thermal and zero-point expansion.", "The magnetic order is undecided, since the lowest states are too close to rank with confidence."], "on_the_method": {"known_error": "We have no test on magnets or on crystals of molecules or on bands as narrow as its electrons' and holes', whose masses depend strongly on the functional, and whose real carriers often hop as small polarons."}}, "run_times": {"this_property": ["r²SCAN+rVV10 single point with band energies, 4 runs (58 atoms, 60 k-points, spin-polarised): from 53 s (bands at 42 k-points) to 2.3 min (bands at 320 k-points) on 16 vCPUs (AMD EPYC), summing to 6.7 min.", "BoltzTraP2, band interpolation and Boltzmann transport (58 atoms, 14 bands, 108 irreducible k-points): 6 s on 4 vCPUs (AMD EPYC).", "Together these used 1.8 vCPU-hours."]}}